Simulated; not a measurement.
{"formula": "TiCuGaSi", "space_group": "P4/nmm", "property": "Bader charges", "method": {"name": "r²SCAN, with Bader's analysis of the density", "program": "our DFT code", "known_error": "In our tests on over 100 crystals, our DFT code's and VASP's mean charges of an element differed by 0.01 e in the median, and by about 0.3 e at most, in perchlorates, where our DFT code's match a calculation with all the electrons."}, "notes": ["A Bader charge is not an oxidation state: in a salt it's usually smaller, and in an alloy it also counts how the atoms share the space.", "Our own script averages the atoms' charges, and gives any maximum of the density on a bond between two like atoms of a non-metal or metalloid to those atoms.", "Electrons between the atoms, as in an electride, count as an atom's unless the density has a maximum there."], "values": {"mean_charges_e": {"Ti": 1.31, "Cu": -0.31, "Ga": -0.32, "Si": -0.68}, "mean_basin_volumes_Å3": {"Ti": 10.4, "Cu": 12.3, "Ga": 16.7, "Si": 17.2}}, "structure": {"origin_choice": 2, "cell": {"a": 3.653, "c": 8.491}, "sites": [["Ti", "2c", 0.25, 0.25, 0.2479], ["Cu", "2a", 0.75, 0.25, 0], ["Ga", "2b", 0.75, 0.25, 0.5], ["Si", "2c", 0.25, 0.25, 0.8077]], "relaxed_in": "r²SCAN", "starting_structure": "a calculated one from the Alexandria database"}, "ground_state": {"method": "r²SCAN", "program": "our DFT code", "energy_above_hull_meV_per_atom": 80, "magnetic_order": "none"}, "run_times": {"this_property": ["Our DFT code, r²SCAN single point with Bader charges (8 atoms, 768 k-points): 37 s on 4 vCPUs (Intel Xeon)."]}}